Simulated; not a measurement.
{"series": "Ions by the loss of Me from RhMeClₙ, in the gas", "what_changes": "the number of Cl ligands, n", "about": "These values are gathered from the members' own records, and the series may have further members that aren't given here. A pair of members is compared in the methods that have both. The methods disagree on it if two put it in opposite orders, each by more than any stated margin, and it's otherwise too close to tell if one is within that margin. Signs are counted likewise. A percentage is null where the mean size is within the margin. Agreement between methods doesn't show that they're right.", "quantities": [{"quantity": "the threshold at 0 K of dissociative attachment, with the electron on what is lost, in eV", "methods_and_checks": ["A threshold is the least energy that an electron has to bring for the parts at rest, with no barrier or resonance calculated, and a negative one means that the step gives out energy. Single points in PySCF, in a triple-zeta basis with diffuse functions (quadruple zeta for CCSD(T)), on ωB97X-D3(BJ) structures, with a shared spin–orbit shift and, unless the value is vertical, zero-point energy. A member may never have been made. Each ion has the lowest form that any start reached. Other isomers weren't searched for, and may lie lower. Thresholds of attachment aren't checked against measurements."], "members": [{"member": "e⁻ + RhMe → Rh + CH3⁻", "note": "The singlet of RhMe lies too close to its triplet to be sure of its spin. The doublet of Rh lies too close to its quartet to be sure of its spin. Its own record has more doubts.", "ωB97M-V": 2.39, "PBE0-D3(BJ)": 2.4, "r²SCAN-D4": 2.45, "B2GP-PLYP-D3(BJ)": 2.37, "CCSD(T)": 2.31}, {"member": "e⁻ + RhMeCl → RhCl + CH3⁻", "ωB97M-V": 2.0, "PBE0-D3(BJ)": 2.2, "r²SCAN-D4": 2.34, "B2GP-PLYP-D3(BJ)": 2.19, "CCSD(T)": 2.16}, {"member": "e⁻ + RhMeCl2 → RhCl2 + CH3⁻", "note": "The methods disagree on the spin of RhMeCl2: the singlet is lower in B2GP-PLYP-D3(BJ), by up to 0.07 eV. The relaxed RhMeCl2 is taken as the triplet in every method.", "ωB97M-V": 1.8, "PBE0-D3(BJ)": 2.01, "r²SCAN-D4": 2.25, "B2GP-PLYP-D3(BJ)": 2.07, "CCSD(T)": 2.0}], "agreement": {"margin": 0.05, "all methods": {"on_each_member's_sign": {"agree": 3, "disagree": 0}, "on_each_pair's_order": {"agree": 3, "disagree": 0}}, "PBE0-D3(BJ) against ωB97M-V": {"on_each_member's_sign": {"agree": 3, "disagree": 0}, "on_each_pair's_order": {"agree": 3, "disagree": 0}, "mean_difference": 0.14, "mean_absolute_difference_as_percent_of_the_mean_size": 6.8, "mean_absolute_difference_in_changes_between_members_as_percent_of_their_mean_size": 33.9}, "r²SCAN-D4 against ωB97M-V": {"on_each_member's_sign": {"agree": 3, "disagree": 0}, "on_each_pair's_order": {"agree": 3, "disagree": 0}, "mean_difference": 0.283, "mean_absolute_difference_as_percent_of_the_mean_size": 13.7, "mean_absolute_difference_in_changes_between_members_as_percent_of_their_mean_size": 66.1}, "B2GP-PLYP-D3(BJ) against ωB97M-V": {"on_each_member's_sign": {"agree": 3, "disagree": 0}, "on_each_pair's_order": {"agree": 3, "disagree": 0}, "mean_difference": 0.147, "mean_absolute_difference_as_percent_of_the_mean_size": 7.8, "mean_absolute_difference_in_changes_between_members_as_percent_of_their_mean_size": 49.2}, "CCSD(T) against ωB97M-V": {"on_each_member's_sign": {"agree": 3, "disagree": 0}, "on_each_pair's_order": {"agree": 3, "disagree": 0}, "mean_difference": 0.0933, "mean_absolute_difference_as_percent_of_the_mean_size": 7.1, "mean_absolute_difference_in_changes_between_members_as_percent_of_their_mean_size": 47.5}}}, {"quantity": "the threshold at 0 K of dissociative ionisation, in eV", "methods_and_checks": ["A threshold is the least energy that an electron has to bring for the parts at rest, with no barrier or resonance calculated, and a negative one means that the step gives out energy. Single points in PySCF, in a triple-zeta basis with diffuse functions (quadruple zeta for CCSD(T)), on ωB97X-D3(BJ) structures, with a shared spin–orbit shift and, unless the value is vertical, zero-point energy. A member may never have been made. Each ion has the lowest form that any start reached. Other isomers weren't searched for, and may lie lower. The check that follows covers only the members that are marked as within it. On 16 measured thresholds of dissociative ionisation (of halomethanes, three hydrides and three carbonyls), ωB97M-V is off by a mean of 0.25 eV (2.1%), which passes the limit of 3% that was set beforehand, as do its trends."], "members": [{"member": "e⁻ + RhMe → Rh⁺ + CH3 + 2 e⁻", "note": "The singlet of RhMe lies too close to its triplet to be sure of its spin. One determinant may give only part of the spin–orbit lowering of the free Rh⁺, so thresholds that produce it may be too high.", "ωB97M-V": 9.55, "PBE0-D3(BJ)": 9.86, "r²SCAN-D4": 10.02, "B2GP-PLYP-D3(BJ)": 9.72, "CCSD(T)": 9.8}, {"member": "e⁻ + RhMeCl → RhCl⁺ + CH3 + 2 e⁻", "ωB97M-V": 11.08, "PBE0-D3(BJ)": 11.03, "r²SCAN-D4": 10.99, "B2GP-PLYP-D3(BJ)": 11.19, "CCSD(T)": 11.16}, {"member": "e⁻ + RhMeCl2 → RhCl2⁺ + CH3 + 2 e⁻", "note": "The methods disagree on the spin of RhMeCl2: the singlet is lower in B2GP-PLYP-D3(BJ), by up to 0.07 eV. The relaxed RhMeCl2 is taken as the triplet in every method. The methods disagree on the spin of RhCl2⁺: the triplet is lower in ωB97M-V, by up to 0.05 eV. The relaxed RhCl2⁺ is taken as the quintet in every method.", "ωB97M-V": 12.19, "PBE0-D3(BJ)": 11.94, "r²SCAN-D4": 11.79, "B2GP-PLYP-D3(BJ)": 11.93, "CCSD(T)": 12.18}], "agreement": {"margin": 0.05, "all methods": {"on_each_member's_sign": {"agree": 3, "disagree": 0}, "on_each_pair's_order": {"agree": 3, "disagree": 0}}, "PBE0-D3(BJ) against ωB97M-V": {"on_each_member's_sign": {"agree": 3, "disagree": 0}, "on_each_pair's_order": {"agree": 3, "disagree": 0}, "mean_difference": 0.00333, "mean_absolute_difference_as_percent_of_the_mean_size": 1.9, "mean_absolute_difference_in_changes_between_members_as_percent_of_their_mean_size": 21.2}, "r²SCAN-D4 against ωB97M-V": {"on_each_member's_sign": {"agree": 3, "disagree": 0}, "on_each_pair's_order": {"agree": 3, "disagree": 0}, "mean_difference": -0.00667, "mean_absolute_difference_as_percent_of_the_mean_size": 2.9, "mean_absolute_difference_in_changes_between_members_as_percent_of_their_mean_size": 33.0}, "B2GP-PLYP-D3(BJ) against ωB97M-V": {"on_each_member's_sign": {"agree": 3, "disagree": 0}, "on_each_pair's_order": {"agree": 3, "disagree": 0}, "mean_difference": 0.00667, "mean_absolute_difference_as_percent_of_the_mean_size": 1.6, "mean_absolute_difference_in_changes_between_members_as_percent_of_their_mean_size": 16.3}, "CCSD(T) against ωB97M-V": {"on_each_member's_sign": {"agree": 3, "disagree": 0}, "on_each_pair's_order": {"agree": 3, "disagree": 0}, "mean_difference": 0.107, "mean_absolute_difference_as_percent_of_the_mean_size": 1.0, "mean_absolute_difference_in_changes_between_members_as_percent_of_their_mean_size": 9.8}}}, {"quantity": "the threshold at 0 K of dissociative attachment, with the electron on what remains, in eV", "methods_and_checks": ["A threshold is the least energy that an electron has to bring for the parts at rest, with no barrier or resonance calculated, and a negative one means that the step gives out energy. Single points in PySCF, in a triple-zeta basis with diffuse functions (quadruple zeta for CCSD(T)), on ωB97X-D3(BJ) structures, with a shared spin–orbit shift and, unless the value is vertical, zero-point energy. A member may never have been made. Each ion has the lowest form that any start reached. Other isomers weren't searched for, and may lie lower. Thresholds of attachment aren't checked against measurements."], "members": [{"member": "e⁻ + RhMe → Rh⁻ + CH3", "note": "The singlet of RhMe lies too close to its triplet to be sure of its spin. One determinant may give only part of the spin–orbit lowering of the free Rh⁻, so thresholds that produce it may be too high.", "ωB97M-V": 1.44, "PBE0-D3(BJ)": 1.42, "r²SCAN-D4": 1.31, "B2GP-PLYP-D3(BJ)": 1.35, "CCSD(T)": 1.23}, {"member": "e⁻ + RhMeCl → RhCl⁻ + CH3", "note": "In ωB97M-V, RhCl⁻ is a mixture of spins (⟨S²⟩ is 1.00, against 0.75 for a pure doublet), and no energy is corrected for that.", "ωB97M-V": 0.54, "PBE0-D3(BJ)": 0.63, "r²SCAN-D4": 0.57, "B2GP-PLYP-D3(BJ)": 0.73, "CCSD(T)": 0.63}, {"member": "e⁻ + RhMeCl2 → RhCl2⁻ + CH3", "note": "The methods disagree on the spin of RhMeCl2: the singlet is lower in B2GP-PLYP-D3(BJ), by up to 0.07 eV. The relaxed RhMeCl2 is taken as the triplet in every method.", "ωB97M-V": -1.53, "PBE0-D3(BJ)": -1.24, "r²SCAN-D4": -1.07, "B2GP-PLYP-D3(BJ)": -1.44, "CCSD(T)": -1.33}], "agreement": {"margin": 0.05, "all methods": {"on_each_member's_sign": {"agree": 3, "disagree": 0}, "on_each_pair's_order": {"agree": 3, "disagree": 0}}, "PBE0-D3(BJ) against ωB97M-V": {"on_each_member's_sign": {"agree": 3, "disagree": 0}, "on_each_pair's_order": {"agree": 3, "disagree": 0}, "mean_difference": 0.12, "mean_absolute_difference_as_percent_of_the_mean_size": 11.4, "mean_absolute_difference_in_changes_between_members_as_percent_of_their_mean_size": 10.4}, "r²SCAN-D4 against ωB97M-V": {"on_each_member's_sign": {"agree": 3, "disagree": 0}, "on_each_pair's_order": {"agree": 3, "disagree": 0}, "mean_difference": 0.12, "mean_absolute_difference_as_percent_of_the_mean_size": 17.7, "mean_absolute_difference_in_changes_between_members_as_percent_of_their_mean_size": 19.9}, "B2GP-PLYP-D3(BJ) against ωB97M-V": {"on_each_member's_sign": {"agree": 3, "disagree": 0}, "on_each_pair's_order": {"agree": 3, "disagree": 0}, "mean_difference": 0.0633, "mean_absolute_difference_as_percent_of_the_mean_size": 10.5, "mean_absolute_difference_in_changes_between_members_as_percent_of_their_mean_size": 9.4}, "CCSD(T) against ωB97M-V": {"on_each_member's_sign": {"agree": 3, "disagree": 0}, "on_each_pair's_order": {"agree": 3, "disagree": 0}, "mean_difference": 0.0267, "mean_absolute_difference_as_percent_of_the_mean_size": 14.2, "mean_absolute_difference_in_changes_between_members_as_percent_of_their_mean_size": 13.8}}}]}